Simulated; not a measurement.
{"formula": "La4GeSiN", "space_group": "Cmcm", "property": "plasma frequency and Fermi velocity", "method": {"name": "r²SCAN", "program": "The DFT code and BoltzTraP2 26.3.1", "known_error": "In our tests on 28 metals, its plasma frequencies missed the measured ones by 13% in the median and were mostly too high, most of all in the magnets Fe and FeSn, at 1.7 and 2.6 times the measured."}, "notes": ["BoltzTraP2 interpolated the bands from 240 irreducible k-points. The sums over the Fermi surface are at 300 K, without spin–orbit coupling. The plasma frequency is Drude's, unscreened. All electrons are taken to have one mean free path λ, which isn't calculated. Correlations that make electrons heavier are left out.", "These are the figures of the magnetic order that is given, and can change much with that order."], "caution": "The crystal's structure or ground state is in some doubt; see the notes after the results.", "structure": {"cell": {"a": 6.875, "b": 16.37, "c": 6.882}, "sites": [["La", "4c", 0, 0.0703, 0.25], ["La", "4c", 0, 0.4229, 0.25], ["La", "8d", 0.25, 0.25, 0], ["Ge", "4c", 0, 0.6142, 0.25], ["Si", "4c", 0, 0.8866, 0.25], ["N", "4c", 0, 0.2712, 0.25]], "relaxed_in": "r²SCAN", "starting_structure": "a calculated one from the Alexandria database"}, "values": {"plasma_frequency_eV": 2.21, "rms_fermi_velocity_1e5_m_per_s": 3.43, "resistivity_times_mean_free_path_1e-16_ohm_m2": 36.9, "lowest_plasma_frequency_eV": 1.79, "highest_plasma_frequency_eV": 2.49, "resistivity_times_mean_free_path_along_best_axis_1e-16_ohm_m2": 29.3, "resistivity_times_mean_free_path_along_worst_axis_1e-16_ohm_m2": 49.6, "spin_polarisation_of_current_percent": 6}, "ground_state": {"method": "r²SCAN", "program": "dft", "energy_above_hull_meV_per_atom": 62, "magnetic_order": "ferromagnetic", "kind_of_order_is_decided_in_this_method": false}, "notes_on_the_results": {"notes": ["The plasma frequency is 2.49 eV along c, 2.29 along a and 1.79 along b, with a root mean square of 2.21.", "The resistivity times λ is 29.3 × 10⁻¹⁶ Ω m² along c, 37.0 along a and 49.6 along b, with a harmonic mean of 36.9.", "The mean plasma frequency is 1.61 eV for the majority spin and 1.51 eV for the minority spin, which add in squares. In these sums the two spins have 0.27 and 0.17 states per eV and atom, with root-mean-square velocities of 3.22 and 3.74 × 10⁵ m/s. With one relaxation time, the current's spin polarisation is 6%, in favour of the majority spin.", "The remaining notes are on the crystal's structure and ground state.", "The magnetic order is undecided, since a rougher run with opposed spins, which are slight within the atomic spheres, ended near or below parallel spins and wasn't followed up. DFT often gives a metal weak moments that the real one lacks, so this one's may not be real."]}, "run_times": {"this_property": ["r²SCAN single point with band energies, 5 runs (14 atoms, 216 k-points, spin-polarised): from 38 s (bands at 42 k-points) to 85 s (bands at 320 k-points) on 16 vCPUs (AMD EPYC), summing to 5.3 min.", "BoltzTraP2, band interpolation and Boltzmann transport, 3 runs (14 atoms): from 3 s (14 bands, 42 irreducible k-points) to 3 s (16 bands, 240 irreducible k-points) on 4 vCPUs (AMD EPYC), summing to 9 s.", "Together these used 85 vCPU-minutes."]}}